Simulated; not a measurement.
{"material": "ScCo on InGaAs₂(001)", "family": "metallic compounds on III–V and II–VI semiconductors", "design": {"semiconductor": "InGaAs2", "face": "(001)", "contact": "ScCo"}, "name": "ScCo on InGaAs₂(001)", "semiconductor": "InGaAs2", "semiconductor_face": "(001)", "contact": "ScCo", "contact_structure": "relaxed from COD 1523971", "contact_space_group": "Pm-3m", "spin": "none, so any magnetic order is left out", "terminating_element": null, "segregated_element": null, "method": "Periodic cells of alternating semiconductor and contact, each with two interfaces and its own orientation of the contact, which takes the strain. The learned potential PET-MAD chose each cell's endings and arrangement. Our DFT code then relaxed all but the semiconductor's middle in r²SCAN (PAW, 480 eV). A barrier joins r²SCAN's Fermi level to the bulk's HSE06 band edges through the electrostatic potential in that middle, with spin–orbit coupling in the valence edge. It and the interface energy are means of the cell's two interfaces. The interface energy is against the bulk semiconductor and the strained contact, whose strain energy is the learned potential's, at the chemical potentials given, which are in the middle of any range that is left free, and against the pure element for any added atoms. That with no reservoir has each cell at the potentials that favour it least, of those that the two crystals allow with the difference between the two mixed elements held as given. A relaxation has settled once its forces are under 0.12 eV/Å and the next step promises under 0.03 eV, or once they are under 0.35 eV/Å and two steps have gained under 0.03 eV.", "check_against_measurements": {"summary": "This method failed its comparison with measurements on such contacts. Against 47 published barriers of cleanly laid contacts on III–V crystals, nearly all pure metals and two on an antimony-covered face, it was 0.30 eV off (root mean square), and 0.19 eV too low on average. The difference between two contacts on one crystal was 0.22 eV off, which is worse than the 0.17 eV of predicting none, though the difference between two semiconductors under one metal did beat that. These compounds, the ordered alloys and interface energies are unchecked. So these values are this method's, and aren't known to be a real contact's.", "properties": {}}, "notes": ["arsenic's chemical potential is against its layers as r²SCAN relaxed them, which lie much further apart than in grey arsenic", "every interface is clean and at 0 K; the search lets the outer 3 to 4 Å of each crystal mix, which for a reactive metal can take up most or all of the contact, as that may be only 11 Å thick", "the search is short and can miss the lowest arrangement, and the barriers have no image lowering or band bending", "the k-mesh is shifted to leave out the zone's centre, so states at a band's very edge aren't sampled; a negative barrier means that the Fermi level lies in the band, and its size is rough", "VASP supplied the band edges' small steps from the k-mesh to the true extrema, and the spin–orbit shift", "the two mixed elements' chemical potentials differ as the energies of formation of InAs and GaAs do, or as nearly as the contact allows", "InGaAs₂ is an ordered crystal, which stands for the alloy with equal parts"], "caution": "Some of these results are doubtful; see the notes after them.", "electron_barrier_eV": -0.33, "hole_barrier_eV": 0.85, "hse06_band_gap_eV": 0.52, "interface_energy_J_per_m2": -0.14, "interface_energy_with_no_reservoir_J_per_m2": 0.33, "values_are": "means over the cells", "cells_without_a_result": 0, "barrier_standard_error_eV": 0.1, "barrier_standard_error_is": "from the difference between a cell's two interfaces", "chemical_potentials_against_the_elements_eV": {"In": -0.36, "Ga": -0.49, "As": -0.36, "Sc": -0.32, "Co": -0.32}, "cells": [{"contact_face": "(110)", "contact_strains_percent": [-0.7, -6.4], "area_angstrom2": 51.8, "formula": "As28Co19Ga12In12Sc25", "electron_barrier_eV": -0.32, "hole_barrier_eV": 0.84, "interface_energy_J_per_m2": -0.39, "rough_electron_barriers_at_the_semiconductors_upper_and_lower_faces_from_the_field_in_its_middle_eV": [-0.59, -0.05], "depth_of_the_deepest_atom_whose_bonding_differs_from_the_bulks_angstrom": 4.4, "k_mesh": [6, 4, 1], "largest_force_eV_per_angstrom": 0.069, "relaxation_settled": true, "thickest_mixed_layer_angstrom": 4.1, "contact_atoms": 44, "contact_atoms_over_3.6_angstrom_from_the_semiconductors": 16, "structure_from_the_learned_potential": {"lattice_angstrom": [[4.154, 4.154, 0.0], [-8.308, 4.154, 0.0], [-0.564, 1.818, 38.051]], "species": ["Sc", "Co", "Sc", "Sc", "Sc", "Co", "Co", "Co", "As", "Sc", "Co", "As", "As", "Sc", "Sc", "Co", "As", "In", "Sc", "Sc", "In", "In", "As", "As", "As", "Ga", "Ga", "Ga", "As", "As", "As", "In", "In", "In", "As", "As", "As", "Ga", "Ga", "Ga", "As", "As", "As", "In", "In", "In", "As", "As", "As", "Ga", "Ga", "Ga", "As", "As", "As", "In", "In", "In", "As", "As", "As", "Sc", "Ga", "Co", "Ga", "Ga", "Sc", "As", "Sc", "Sc", "As", "As", "Sc", "Co", "Sc", "Co", "Co", "Co", "Sc", "Sc", "Co", "Co", "Co", "Co", "Sc", "Sc", "Sc", "Sc", "Co", "Co", "Co", "Co", "Sc", "Sc", "Sc", "Sc"], "cartesian_positions_angstrom": [[-0.459, 0.327, -16.332], [1.121, 5.112, -16.373], [1.544, 2.491, -16.218], [-1.573, 5.711, -16.22], [-3.628, 3.584, -16.194], [-1.042, 3.027, -16.294], [-6.171, 4.109, -15.484], [-4.035, 6.306, -15.022], [0.092, 4.169, -14.478], [-1.91, 1.81, -14.042], [-2.236, 4.208, -14.057], [-4.515, 4.44, -13.684], [-7.95, 4.295, -13.68], [2.285, 2.544, -13.207], [-1.99, 6.386, -13.125], [-6.149, 4.491, -11.933], [-1.553, 3.506, -11.823], [0.746, 4.909, -11.419], [-0.354, 0.99, -11.15], [-3.88, 4.122, -10.67], [2.124, 2.305, -10.184], [-2.256, 6.896, -10.095], [-4.1, 2.105, -8.828], [-0.18, 2.072, -8.737], [-4.186, 6.187, -8.506], [-4.114, 4.037, -7.214], [0.007, 0.11, -7.249], [-0.018, 4.146, -7.378], [-6.218, 4.148, -5.917], [2.042, 4.159, -5.952], [-2.029, 4.158, -5.919], [-2.077, 6.231, -4.323], [2.077, 2.077, -4.323], [-2.077, 2.077, -4.323], [0.0, 6.231, -2.726], [-4.154, 6.231, -2.726], [0.0, 2.077, -2.726], [-4.154, 4.154, -1.363], [0.0, 0.0, -1.363], [0.0, 4.154, -1.363], [-6.231, 4.154, 0.0], [2.077, 4.154, 0.0], [-2.077, 4.154, 0.0], [-2.077, 6.231, 1.597], [2.077, 2.077, 1.597], [-2.077, 2.077, 1.597], [0.0, 6.231, 3.195], [-4.154, 6.231, 3.195], [0.0, 2.077, 3.195], [-4.154, 4.154, 4.557], [0.0, 0.0, 4.557], [0.0, 4.154, 4.557], [-6.224, 4.273, 5.922], [2.086, 4.017, 5.902], [-2.1, 4.154, 6.007], [-2.078, 1.886, 7.428], [-1.95, 6.409, 7.465], [2.038, 2.08, 7.693], [-4.051, 6.26, 9.149], [0.046, 5.93, 9.236], [-0.123, 2.297, 9.292], [-2.356, 4.111, 9.395], [-8.352, 4.26, 10.367], [-0.078, 4.07, 10.902], [-6.23, 4.765, 11.584], [2.034, 3.215, 11.516], [-4.416, 2.422, 11.787], [-2.253, 4.099, 11.968], [-0.723, 2.054, 12.701], [-3.804, 6.211, 12.115], [0.796, 4.534, 13.248], [-6.136, 3.367, 13.618], [-2.653, 3.914, 14.84], [-2.022, 1.25, 15.062], [2.558, 2.749, 14.839], [-0.015, 3.245, 15.068], [-5.158, 4.391, 15.36], [-3.175, 6.422, 15.261], [-0.505, 5.899, 15.227], [0.496, 0.674, 15.273], [3.604, 3.825, 17.397], [-3.619, 2.831, 17.25], [1.558, 1.777, 17.39], [-1.592, 4.855, 17.243], [-1.088, 2.31, 17.331], [-4.179, 5.444, 17.436], [1.077, 4.301, 17.346], [-6.228, 3.323, 17.477], [-2.118, 1.231, 19.558], [-5.196, 4.363, 19.637], [-0.011, 3.325, 19.59], [-3.121, 6.44, 19.652], [-2.608, 3.848, 19.516], [2.594, 2.821, 19.748], [-0.518, 5.901, 19.519], [0.521, 0.743, 19.613]]}, "structure_relaxed_in_r2scan": {"lattice_angstrom": [[4.154, 4.154, 0.0], [-8.308, 4.154, 0.0], [-0.512, 1.832, 37.993]], "species": ["Sc", "Co", "Sc", "Sc", "Sc", "Co", "Co", "Co", "As", "Sc", "Co", "As", "As", "Sc", "Sc", "Co", "As", "In", "Sc", "Sc", "In", "In", "As", "As", "As", "Ga", "Ga", "Ga", "As", "As", "As", "In", "In", "In", "As", "As", "As", "Ga", "Ga", "Ga", "As", "As", "As", "In", "In", "In", "As", "As", "As", "Ga", "Ga", "Ga", "As", "As", "As", "In", "In", "In", "As", "As", "As", "Sc", "Ga", "Co", "Ga", "Ga", "Sc", "As", "Sc", "Sc", "As", "As", "Sc", "Co", "Sc", "Co", "Co", "Co", "Sc", "Sc", "Co", "Co", "Co", "Co", "Sc", "Sc", "Sc", "Sc", "Co", "Co", "Co", "Co", "Sc", "Sc", "Sc", "Sc"], "cartesian_positions_angstrom": [[-0.545, 0.28, -16.339], [1.06, 5.1, -16.357], [1.479, 2.434, -16.211], [-1.632, 5.69, -16.229], [-3.654, 3.553, -16.171], [-1.082, 3.014, -16.291], [-6.194, 4.041, -15.429], [-4.059, 6.27, -15.035], [0.061, 4.139, -14.487], [-1.887, 1.776, -14.038], [-2.267, 4.159, -13.975], [-4.557, 4.449, -13.686], [-7.967, 4.229, -13.704], [2.204, 2.528, -13.185], [-1.943, 6.359, -13.153], [-6.27, 4.445, -11.955], [-1.436, 3.411, -11.804], [0.734, 4.986, -11.485], [-0.375, 0.937, -11.11], [-3.872, 3.931, -10.974], [2.146, 2.214, -10.181], [-2.244, 6.826, -10.108], [-4.074, 2.174, -8.79], [-0.14, 2.076, -8.7], [-4.178, 6.227, -8.487], [-4.091, 4.085, -7.209], [0.033, 0.117, -7.225], [-0.002, 4.189, -7.401], [-6.197, 4.152, -5.89], [2.048, 4.164, -5.945], [-2.002, 4.164, -5.91], [-2.077, 6.231, -4.323], [2.077, 2.077, -4.323], [-2.077, 2.077, -4.323], [0.0, 6.231, -2.726], [-4.154, 6.231, -2.726], [0.0, 2.077, -2.726], [-4.154, 4.154, -1.363], [0.0, 0.0, -1.363], [0.0, 4.154, -1.363], [-6.231, 4.154, 0.0], [2.077, 4.154, 0.0], [-2.077, 4.154, 0.0], [-2.077, 6.231, 1.597], [2.077, 2.077, 1.597], [-2.077, 2.077, 1.597], [0.0, 6.231, 3.195], [-4.154, 6.231, 3.195], [0.0, 2.077, 3.195], [-4.154, 4.154, 4.557], [0.0, 0.0, 4.557], [0.0, 4.154, 4.557], [-6.228, 4.284, 5.91], [2.092, 4.017, 5.898], [-2.098, 4.155, 5.985], [-2.072, 1.887, 7.44], [-1.984, 6.408, 7.457], [2.03, 2.082, 7.723], [-4.057, 6.229, 9.151], [0.033, 5.953, 9.195], [-0.119, 2.305, 9.316], [-2.35, 4.102, 9.405], [-8.318, 4.21, 10.394], [-0.103, 4.092, 10.9], [-6.157, 4.791, 11.426], [2.057, 3.25, 11.491], [-4.412, 2.456, 11.752], [-2.247, 4.073, 11.992], [-0.644, 2.044, 12.597], [-3.875, 6.078, 12.406], [0.793, 4.534, 13.229], [-6.131, 3.419, 13.525], [-2.626, 3.853, 14.884], [-2.06, 1.221, 15.059], [2.514, 2.782, 14.937], [-0.019, 3.259, 15.059], [-5.16, 4.431, 15.276], [-3.209, 6.43, 15.182], [-0.56, 5.914, 15.159], [0.476, 0.678, 15.217], [3.586, 3.829, 17.355], [-3.646, 2.826, 17.209], [1.54, 1.783, 17.35], [-1.6, 4.867, 17.211], [-1.09, 2.294, 17.312], [-4.187, 5.436, 17.389], [1.035, 4.33, 17.33], [-6.245, 3.331, 17.406], [-2.138, 1.241, 19.519], [-5.202, 4.367, 19.585], [-0.038, 3.332, 19.546], [-3.124, 6.424, 19.59], [-2.62, 3.846, 19.47], [2.59, 2.816, 19.702], [-0.54, 5.916, 19.48], [0.508, 0.733, 19.567]]}}, {"contact_face": "(100)", "contact_strains_percent": [-1.3, -1.3], "area_angstrom2": 86.3, "formula": "As46Co36Ga20In20Sc45", "electron_barrier_eV": -0.22, "hole_barrier_eV": 0.74, "interface_energy_J_per_m2": 0.01, "rough_electron_barriers_at_the_semiconductors_upper_and_lower_faces_from_the_field_in_its_middle_eV": [-0.32, -0.12], "k_mesh": [4, 4, 1], "largest_force_eV_per_angstrom": 0.057, "relaxation_settled": true, "thickest_mixed_layer_angstrom": 3.7, "contact_atoms": 81, "contact_atoms_over_3.6_angstrom_from_the_semiconductors": 44, "structure_from_the_learned_potential": {"lattice_angstrom": [[4.154, 8.308, 0.0], [-8.308, 4.154, 0.0], [0.002, -3.94, 39.954]], "species": ["Sc", "Sc", "Sc", "Sc", "Sc", "Sc", "Sc", "Sc", "Sc", "Co", "Co", "Co", "Co", "Co", "Co", "Co", "Co", "Co", "As", "Sc", "Sc", "Sc", "Sc", "Sc", "Sc", "Sc", "Sc", "As", "As", "As", "As", "As", "Sc", "In", "In", "In", "In", "In", "As", "As", "As", "As", "As", "Ga", "Ga", "Ga", "Ga", "Ga", "As", "As", "As", "As", "As", "In", "In", "In", "In", "In", "As", "As", "As", "As", "As", "Ga", "Ga", "Ga", "Ga", "Ga", "As", "As", "As", "As", "As", "In", "In", "In", "In", "In", "As", "As", "As", "As", "As", "Ga", "Ga", "Ga", "Ga", "Ga", "As", "As", "As", "As", "As", "In", "In", "In", "In", "In", "As", "As", "As", "As", "As", "Ga", "Ga", "Ga", "Ga", "Ga", "Sc", "Sc", "As", "As", "As", "Sc", "Sc", "Sc", "Sc", "Sc", "Sc", "Sc", "As", "As", "Co", "Co", "Co", "Co", "Co", "Co", "Co", "Co", "Co", "Sc", "Sc", "Sc", "Sc", "Sc", "Sc", "Sc", "Sc", "Sc", "Co", "Co", "Co", "Co", "Co", "Co", "Co", "Co", "Co", "Sc", "Sc", "Sc", "Sc", "Sc", "Sc", "Sc", "Sc", "Sc", "Co", "Co", "Co", "Co", "Co", "Co", "Co", "Co", "Co"], "cartesian_positions_angstrom": [[-5.432, 9.466, -17.233], [-1.283, 3.934, -17.215], [1.486, 9.466, -17.199], [-1.284, 10.85, -17.148], [-4.04, 12.255, -17.101], [-4.052, 5.321, -17.119], [-6.819, 6.689, -17.084], [-2.659, 8.066, -17.072], [0.076, 6.7, -17.02], [-3.414, 3.266, -15.603], [0.869, 4.617, -15.54], [2.23, 7.341, -15.538], [-6.182, 4.654, -15.536], [-0.506, 1.844, -15.538], [-3.371, 10.161, -15.516], [-4.772, 7.409, -15.452], [-0.654, 8.708, -15.436], [-2.049, 6.076, -15.438], [-5.341, 9.528, -14.432], [-1.366, 3.939, -14.218], [1.501, 9.479, -14.203], [-1.32, 10.864, -14.048], [-4.199, 5.209, -13.951], [-4.06, 12.17, -13.854], [-6.756, 6.979, -13.799], [-2.856, 8.073, -13.811], [0.44, 6.436, -13.71], [-0.492, 8.751, -12.769], [-0.808, 1.992, -12.502], [-2.024, 5.704, -12.389], [-6.096, 4.134, -11.963], [2.05, 4.379, -11.614], [-0.438, 4.098, -10.757], [-2.011, 10.156, -10.34], [-2.078, 1.094, -10.287], [-2.202, 7.218, -10.196], [-6.169, 6.169, -10.199], [2.146, 6.568, -10.086], [-0.103, 6.202, -8.725], [-4.068, 2.042, -8.768], [-0.056, 2.096, -8.703], [-4.111, 6.261, -8.634], [-4.052, 10.4, -8.611], [-4.099, 4.13, -7.346], [-4.182, 8.322, -7.256], [0.037, -0.009, -7.255], [-0.032, 4.156, -7.26], [-0.02, 8.328, -7.301], [-6.174, 4.161, -5.945], [2.051, 4.164, -5.923], [2.076, 8.305, -5.942], [-2.088, 4.146, -5.919], [-2.081, 8.305, -5.921], [-2.077, 10.385, -4.323], [-6.231, 6.231, -4.323], [2.077, 6.231, -4.323], [-2.077, 2.077, -4.323], [-2.077, 6.231, -4.323], [-4.154, 2.077, -2.726], [-4.154, 6.231, -2.726], [-4.154, 10.385, -2.726], [0.0, 2.077, -2.726], [0.0, 6.231, -2.726], [-4.154, 4.154, -1.363], [-4.154, 8.308, -1.363], [0.0, 0.0, -1.363], [0.0, 4.154, -1.363], [0.0, 8.308, -1.363], [-6.231, 4.154, 0.0], [2.077, 4.154, 0.0], [2.077, 8.308, 0.0], [-2.077, 4.154, 0.0], [-2.077, 8.308, 0.0], [-2.077, 10.385, 1.597], [-6.231, 6.231, 1.597], [2.077, 6.231, 1.597], [-2.077, 2.077, 1.597], [-2.077, 6.231, 1.597], [-4.154, 2.077, 3.195], [-4.154, 6.231, 3.195], [-4.154, 10.385, 3.195], [0.0, 2.077, 3.195], [0.0, 6.231, 3.195], [-4.154, 4.154, 4.557], [-4.154, 8.308, 4.557], [0.0, 0.0, 4.557], [0.0, 4.154, 4.557], [0.0, 8.308, 4.557], [-6.226, 4.184, 5.987], [2.067, 4.073, 5.931], [2.063, 8.345, 5.932], [-2.082, 4.135, 5.933], [-2.051, 8.316, 5.911], [2.01, 6.204, 7.396], [-2.027, 6.239, 7.471], [-1.942, 10.37, 7.516], [-2.1, 2.084, 7.579], [-6.352, 6.235, 7.656], [-4.208, 10.298, 8.982], [-4.093, 6.232, 9.129], [0.064, 6.14, 9.179], [-0.121, 2.067, 9.309], [0.053, 10.316, 9.378], [-3.306, 4.228, 10.397], [-4.101, 8.27, 10.526], [3.589, 8.197, 10.528], [0.988, 8.133, 10.779], [-0.599, 4.079, 10.796], [-2.441, 10.582, 10.935], [-1.686, 6.792, 11.016], [-6.098, 7.826, 12.051], [-4.773, 3.482, 12.306], [-1.903, 1.905, 12.405], [0.954, 5.779, 13.196], [-2.446, 4.348, 13.291], [-0.07, 9.327, 13.306], [3.19, 8.002, 13.367], [-3.833, 8.513, 13.411], [-5.4, 5.644, 13.539], [0.195, 2.757, 13.6], [-1.451, 6.951, 13.809], [-2.717, 10.93, 13.922], [-4.782, 3.423, 14.867], [-6.03, 7.758, 14.887], [-1.982, 2.034, 14.92], [-7.443, 4.743, 15.016], [-3.349, 6.279, 15.022], [-0.583, 4.886, 15.032], [0.753, 7.563, 15.041], [-4.71, 10.336, 15.123], [-1.958, 8.974, 15.153], [-2.684, 4.124, 16.546], [1.484, 5.517, 16.554], [2.87, 8.301, 16.561], [0.141, 9.69, 16.57], [0.106, 2.76, 16.635], [-5.448, 5.54, 16.606], [-4.086, 8.281, 16.648], [-1.277, 6.895, 16.667], [-2.649, 11.067, 16.706], [-4.724, 3.456, 18.156], [-1.97, 2.073, 18.112], [-7.506, 4.845, 18.171], [-1.963, 8.982, 18.156], [0.798, 7.604, 18.147], [-4.755, 10.371, 18.156], [-3.368, 6.2, 18.154], [-0.6, 4.818, 18.164], [-6.141, 7.6, 18.177], [0.106, 9.677, 19.698], [2.871, 8.298, 19.666], [-2.663, 11.068, 19.76], [-1.284, 6.905, 19.727], [1.481, 5.526, 19.677], [-4.051, 8.296, 19.733], [-2.665, 4.136, 19.715], [0.102, 2.754, 19.76], [-5.432, 5.525, 19.686], [-4.732, 3.442, 21.272], [-1.972, 2.068, 21.25], [-7.518, 4.839, 21.276], [-1.971, 8.992, 21.26], [0.797, 7.608, 21.245], [-4.744, 10.377, 21.248], [-3.352, 6.214, 21.275], [-0.597, 4.815, 21.3], [-6.134, 7.607, 21.282]]}, "structure_relaxed_in_r2scan": {"lattice_angstrom": [[4.154, 8.308, 0.0], [-8.308, 4.154, 0.0], [0.006, -3.973, 40.013]], "species": ["Sc", "Sc", "Sc", "Sc", "Sc", "Sc", "Sc", "Sc", "Sc", "Co", "Co", "Co", "Co", "Co", "Co", "Co", "Co", "Co", "As", "Sc", "Sc", "Sc", "Sc", "Sc", "Sc", "Sc", "Sc", "As", "As", "As", "As", "As", "Sc", "In", "In", "In", "In", "In", "As", "As", "As", "As", "As", "Ga", "Ga", "Ga", "Ga", "Ga", "As", "As", "As", "As", "As", "In", "In", "In", "In", "In", "As", "As", "As", "As", "As", "Ga", "Ga", "Ga", "Ga", "Ga", "As", "As", "As", "As", "As", "In", "In", "In", "In", "In", "As", "As", "As", "As", "As", "Ga", "Ga", "Ga", "Ga", "Ga", "As", "As", "As", "As", "As", "In", "In", "In", "In", "In", "As", "As", "As", "As", "As", "Ga", "Ga", "Ga", "Ga", "Ga", "Sc", "Sc", "As", "As", "As", "Sc", "Sc", "Sc", "Sc", "Sc", "Sc", "Sc", "As", "As", "Co", "Co", "Co", "Co", "Co", "Co", "Co", "Co", "Co", "Sc", "Sc", "Sc", "Sc", "Sc", "Sc", "Sc", "Sc", "Sc", "Co", "Co", "Co", "Co", "Co", "Co", "Co", "Co", "Co", "Sc", "Sc", "Sc", "Sc", "Sc", "Sc", "Sc", "Sc", "Sc", "Co", "Co", "Co", "Co", "Co", "Co", "Co", "Co", "Co"], "cartesian_positions_angstrom": [[-5.432, 9.492, -17.28], [-1.288, 3.964, -17.251], [1.491, 9.49, -17.242], [-1.287, 10.871, -17.186], [-4.039, 12.273, -17.167], [-4.068, 5.342, -17.181], [-6.826, 6.716, -17.157], [-2.662, 8.088, -17.17], [0.085, 6.72, -17.093], [-3.414, 3.287, -15.646], [0.852, 4.643, -15.621], [2.233, 7.38, -15.604], [-6.173, 4.679, -15.594], [-0.521, 1.899, -15.634], [-3.361, 10.168, -15.595], [-4.766, 7.426, -15.57], [-0.627, 8.738, -15.53], [-2.068, 6.066, -15.614], [-5.306, 9.568, -14.453], [-1.407, 4.008, -14.222], [1.522, 9.529, -14.229], [-1.31, 10.879, -14.067], [-4.226, 5.209, -13.976], [-4.005, 12.265, -13.929], [-6.759, 7.098, -13.875], [-2.809, 7.987, -13.933], [0.494, 6.388, -13.722], [-0.498, 8.708, -12.873], [-0.785, 2.01, -12.495], [-2.074, 5.679, -12.288], [-6.114, 4.045, -11.917], [2.019, 4.341, -11.572], [-0.468, 4.072, -10.754], [-2.01, 10.139, -10.287], [-2.088, 1.06, -10.325], [-2.175, 7.235, -10.149], [-6.209, 6.123, -10.2], [2.138, 6.535, -10.058], [-0.105, 6.189, -8.669], [-4.043, 2.036, -8.736], [-0.077, 2.074, -8.672], [-4.126, 6.244, -8.634], [-4.059, 10.393, -8.566], [-4.089, 4.123, -7.347], [-4.202, 8.301, -7.252], [0.036, -0.018, -7.228], [-0.033, 4.136, -7.249], [-0.014, 8.326, -7.279], [-6.168, 4.158, -5.931], [2.045, 4.159, -5.902], [2.078, 8.306, -5.915], [-2.088, 4.147, -5.9], [-2.093, 8.302, -5.913], [-2.077, 10.385, -4.323], [-6.231, 6.231, -4.323], [2.077, 6.231, -4.323], [-2.077, 2.077, -4.323], [-2.077, 6.231, -4.323], [-4.154, 2.077, -2.726], [-4.154, 6.231, -2.726], [-4.154, 10.385, -2.726], [0.0, 2.077, -2.726], [0.0, 6.231, -2.726], [-4.154, 4.154, -1.363], [-4.154, 8.308, -1.363], [0.0, 0.0, -1.363], [0.0, 4.154, -1.363], [0.0, 8.308, -1.363], [-6.231, 4.154, 0.0], [2.077, 4.154, 0.0], [2.077, 8.308, 0.0], [-2.077, 4.154, 0.0], [-2.077, 8.308, 0.0], [-2.077, 10.385, 1.597], [-6.231, 6.231, 1.597], [2.077, 6.231, 1.597], [-2.077, 2.077, 1.597], [-2.077, 6.231, 1.597], [-4.154, 2.077, 3.195], [-4.154, 6.231, 3.195], [-4.154, 10.385, 3.195], [0.0, 2.077, 3.195], [0.0, 6.231, 3.195], [-4.154, 4.154, 4.557], [-4.154, 8.308, 4.557], [0.0, 0.0, 4.557], [0.0, 4.154, 4.557], [0.0, 8.308, 4.557], [-6.227, 4.191, 5.975], [2.071, 4.09, 5.922], [2.076, 8.344, 5.912], [-2.079, 4.159, 5.91], [-2.059, 8.343, 5.895], [2.04, 6.216, 7.412], [-2.046, 6.271, 7.461], [-1.959, 10.386, 7.531], [-2.045, 2.102, 7.542], [-6.341, 6.247, 7.656], [-4.184, 10.31, 8.995], [-4.09, 6.252, 9.15], [0.04, 6.182, 9.106], [-0.096, 2.086, 9.315], [0.093, 10.348, 9.264], [-3.265, 4.191, 10.349], [-4.077, 8.301, 10.546], [3.464, 8.243, 10.55], [0.876, 8.222, 10.677], [-0.581, 4.086, 10.837], [-2.627, 10.738, 11.122], [-1.648, 6.742, 10.992], [-6.052, 7.747, 12.081], [-4.736, 3.479, 12.264], [-1.915, 1.925, 12.359], [0.953, 5.737, 13.184], [-2.416, 4.378, 13.277], [-0.058, 9.324, 13.32], [3.168, 8.032, 13.391], [-3.855, 8.456, 13.455], [-5.46, 5.561, 13.538], [0.177, 2.756, 13.584], [-1.425, 6.961, 13.811], [-2.754, 10.919, 13.907], [-4.778, 3.397, 14.896], [-6.046, 7.702, 14.923], [-1.984, 2.014, 14.902], [-7.476, 4.742, 15.032], [-3.35, 6.262, 15.024], [-0.579, 4.898, 15.046], [0.75, 7.543, 15.038], [-4.754, 10.315, 15.099], [-1.958, 8.967, 15.138], [-2.68, 4.112, 16.522], [1.478, 5.51, 16.564], [2.857, 8.284, 16.567], [0.133, 9.675, 16.571], [0.099, 2.74, 16.622], [-5.436, 5.522, 16.604], [-4.073, 8.277, 16.647], [-1.284, 6.896, 16.672], [-2.652, 11.048, 16.681], [-4.73, 3.439, 18.139], [-1.974, 2.061, 18.114], [-7.513, 4.827, 18.151], [-1.964, 8.978, 18.156], [0.793, 7.592, 18.149], [-4.752, 10.362, 18.152], [-3.358, 6.193, 18.15], [-0.6, 4.811, 18.152], [-6.141, 7.592, 18.154], [0.106, 9.667, 19.703], [2.87, 8.29, 19.679], [-2.668, 11.055, 19.747], [-1.28, 6.899, 19.739], [1.484, 5.519, 19.689], [-4.047, 8.286, 19.728], [-2.663, 4.127, 19.696], [0.098, 2.744, 19.745], [-5.436, 5.516, 19.681], [-4.737, 3.444, 21.261], [-1.973, 2.063, 21.261], [-7.508, 4.836, 21.267], [-1.975, 8.98, 21.261], [0.792, 7.596, 21.259], [-4.743, 10.364, 21.254], [-3.355, 6.202, 21.268], [-0.593, 4.809, 21.293], [-6.13, 7.59, 21.273]]}}, {"contact_face": "(110)", "contact_strains_percent": [4.6, -1.3], "area_angstrom2": 86.3, "formula": "As45Co34Ga20In20Sc42", "electron_barrier_eV": -0.44, "hole_barrier_eV": 0.96, "interface_energy_J_per_m2": -0.03, "rough_electron_barriers_at_the_semiconductors_upper_and_lower_faces_from_the_field_in_its_middle_eV": [-0.38, -0.5], "depth_of_the_deepest_atom_whose_bonding_differs_from_the_bulks_angstrom": 5.9, "k_mesh": [4, 4, 1], "largest_force_eV_per_angstrom": 0.111, "relaxation_settled": true, "thickest_mixed_layer_angstrom": 4.8, "contact_atoms": 76, "contact_atoms_over_3.6_angstrom_from_the_semiconductors": 35, "structure_from_the_learned_potential": {"lattice_angstrom": [[4.154, 8.308, 0.0], [-8.308, 4.154, 0.0], [-3.304, 2.536, 38.485]], "species": ["Sc", "Sc", "Sc", "Co", "Sc", "Co", "Sc", "Sc", "Co", "Co", "Co", "Co", "As", "As", "Co", "As", "Sc", "Co", "Sc", "Sc", "Sc", "Co", "As", "Sc", "In", "As", "In", "In", "In", "In", "As", "Sc", "Sc", "As", "As", "As", "As", "Ga", "Ga", "Ga", "Ga", "Ga", "As", "As", "As", "As", "As", "In", "In", "In", "In", "In", "As", "As", "As", "As", "As", "Ga", "Ga", "Ga", "Ga", "Ga", "As", "As", "As", "As", "As", "In", "In", "In", "In", "In", "As", "As", "As", "As", "As", "Ga", "Ga", "Ga", "Ga", "Ga", "As", "As", "As", "As", "As", "In", "In", "In", "In", "In", "As", "As", "As", "As", "As", "Ga", "Ga", "Ga", "Ga", "Ga", "Sc", "Sc", "Sc", "Sc", "As", "As", "Co", "As", "Sc", "As", "Co", "As", "Co", "Co", "Co", "Sc", "Co", "Sc", "Sc", "Sc", "Sc", "Sc", "Co", "Co", "Co", "Co", "Co", "Co", "Co", "Sc", "Sc", "Sc", "Sc", "Sc", "Sc", "Co", "Co", "Co", "Co", "Co", "Co", "Sc", "Sc", "Sc", "Sc", "Sc", "Sc", "Co", "Co", "Co", "Co", "Co", "Co", "Sc", "Sc", "Sc", "Sc", "Sc", "Sc"], "cartesian_positions_angstrom": [[-0.934, 4.896, -15.542], [-6.472, 7.555, -15.482], [-3.723, 6.159, -15.385], [-3.983, 8.901, -15.39], [-1.474, 10.142, -15.308], [-3.459, 3.514, -15.358], [-4.272, 11.563, -15.264], [1.449, 9.011, -15.148], [-0.484, 2.204, -15.318], [-6.072, 4.915, -15.303], [-1.131, 7.501, -15.287], [1.665, 6.221, -15.274], [-2.721, 8.077, -13.615], [-5.245, 3.76, -13.439], [-1.984, 5.85, -13.24], [0.142, 4.007, -13.197], [-7.683, 5.452, -13.195], [-2.994, 10.4, -13.185], [-2.506, 3.329, -13.085], [-5.361, 9.112, -13.121], [0.317, 6.831, -13.106], [2.976, 7.377, -12.693], [1.506, 9.138, -12.261], [-4.281, 5.965, -12.224], [-1.32, 9.275, -11.429], [-3.492, 11.696, -11.399], [-1.799, 5.288, -10.684], [-6.466, 7.263, -10.73], [2.17, 6.098, -10.437], [-2.125, 2.449, -10.105], [-4.135, 6.086, -9.079], [-6.24, 4.175, -9.316], [-2.245, 8.186, -8.826], [-0.202, 10.43, -8.713], [-4.041, 10.337, -8.754], [-0.024, 6.291, -8.83], [0.12, 2.06, -8.784], [-4.042, 4.172, -7.307], [-4.426, 8.314, -7.276], [0.01, -0.082, -7.283], [-0.021, 4.19, -7.415], [0.092, 8.387, -7.258], [-6.179, 4.174, -5.961], [1.935, 4.15, -5.906], [2.125, 8.314, -5.939], [-2.026, 4.159, -5.952], [-2.114, 8.283, -5.971], [-2.077, 10.385, -4.323], [-6.231, 6.231, -4.323], [2.077, 6.231, -4.323], [-2.077, 2.077, -4.323], [-2.077, 6.231, -4.323], [-4.154, 2.077, -2.726], [-4.154, 6.231, -2.726], [-4.154, 10.385, -2.726], [0.0, 2.077, -2.726], [0.0, 6.231, -2.726], [-4.154, 4.154, -1.363], [-4.154, 8.308, -1.363], [0.0, 0.0, -1.363], [0.0, 4.154, -1.363], [0.0, 8.308, -1.363], [-6.231, 4.154, 0.0], [2.077, 4.154, 0.0], [2.077, 8.308, 0.0], [-2.077, 4.154, 0.0], [-2.077, 8.308, 0.0], [-2.077, 10.385, 1.597], [-6.231, 6.231, 1.597], [2.077, 6.231, 1.597], [-2.077, 2.077, 1.597], [-2.077, 6.231, 1.597], [-4.154, 2.077, 3.195], [-4.154, 6.231, 3.195], [-4.154, 10.385, 3.195], [0.0, 2.077, 3.195], [0.0, 6.231, 3.195], [-4.154, 4.154, 4.557], [-4.154, 8.308, 4.557], [0.0, 0.0, 4.557], [0.0, 4.154, 4.557], [0.0, 8.308, 4.557], [-6.233, 4.148, 5.948], [2.093, 4.105, 5.941], [2.09, 8.278, 5.918], [-2.083, 4.154, 5.962], [-2.101, 8.342, 5.95], [2.161, 6.187, 7.488], [-6.244, 6.201, 7.551], [-2.069, 2.037, 7.517], [-2.188, 10.413, 7.565], [-2.128, 6.263, 7.531], [0.072, 6.418, 9.022], [0.007, 2.009, 9.14], [-0.071, 10.347, 9.16], [-4.185, 6.156, 9.228], [-4.217, 10.47, 9.357], [-0.664, 4.252, 10.106], [-3.062, 4.003, 10.166], [-4.016, 8.242, 10.458], [0.628, 8.435, 10.562], [3.41, 8.455, 10.709], [0.889, 5.936, 11.621], [-0.848, 10.33, 11.945], [0.076, 2.548, 12.091], [-4.442, 5.523, 12.212], [-6.809, 4.26, 12.268], [-5.826, 7.91, 12.261], [1.962, 9.266, 12.436], [-2.397, 7.822, 12.388], [-4.181, 10.212, 12.692], [-2.687, 3.322, 12.726], [-0.191, 7.923, 12.788], [1.731, 7.246, 13.911], [-6.37, 6.035, 14.162], [-1.972, 9.045, 14.408], [-1.052, 3.15, 14.455], [-1.536, 5.794, 14.243], [-3.763, 4.514, 14.506], [-0.423, 0.577, 14.558], [-4.138, 7.499, 14.619], [1.341, 4.574, 14.628], [0.696, 9.855, 14.672], [-6.144, 3.232, 14.706], [-4.497, 10.264, 14.882], [-7.645, 3.881, 16.773], [-5.564, 8.08, 16.693], [-2.024, 1.149, 16.768], [-0.134, 5.165, 16.647], [-4.855, 2.419, 16.722], [-2.788, 6.571, 16.607], [2.359, 6.761, 16.731], [0.339, 2.501, 16.746], [-0.499, 7.864, 16.571], [-2.473, 3.826, 16.696], [-3.112, 9.44, 16.812], [-5.212, 5.327, 16.671], [-4.543, 10.106, 18.863], [-6.597, 5.953, 18.852], [0.965, 7.311, 18.806], [-1.081, 3.165, 18.857], [-1.716, 8.666, 18.815], [-3.85, 4.56, 18.82], [1.339, 4.573, 18.816], [-0.695, 0.397, 18.902], [-1.439, 5.898, 18.827], [-3.5, 1.715, 18.82], [-4.177, 7.344, 18.858], [-6.204, 3.222, 18.866], [-5.634, 8.031, 20.939], [-7.579, 3.839, 21.074], [-0.052, 5.248, 20.98], [-2.11, 1.031, 21.04], [-2.793, 6.65, 20.944], [-4.852, 2.494, 21.066], [0.25, 2.475, 20.975], [2.401, 6.592, 20.953], [-2.534, 3.82, 20.987], [-0.373, 8.022, 20.961], [-5.257, 5.267, 21.002], [-3.054, 9.498, 20.996]]}, "structure_relaxed_in_r2scan": {"lattice_angstrom": [[4.154, 8.308, 0.0], [-8.308, 4.154, 0.0], [-3.347, 2.524, 38.455]], "species": ["Sc", "Sc", "Sc", "Co", "Sc", "Co", "Sc", "Sc", "Co", "Co", "Co", "Co", "As", "As", "Co", "As", "Sc", "Co", "Sc", "Sc", "Sc", "Co", "As", "Sc", "In", "As", "In", "In", "In", "In", "As", "Sc", "Sc", "As", "As", "As", "As", "Ga", "Ga", "Ga", "Ga", "Ga", "As", "As", "As", "As", "As", "In", "In", "In", "In", "In", "As", "As", "As", "As", "As", "Ga", "Ga", "Ga", "Ga", "Ga", "As", "As", "As", "As", "As", "In", "In", "In", "In", "In", "As", "As", "As", "As", "As", "Ga", "Ga", "Ga", "Ga", "Ga", "As", "As", "As", "As", "As", "In", "In", "In", "In", "In", "As", "As", "As", "As", "As", "Ga", "Ga", "Ga", "Ga", "Ga", "Sc", "Sc", "Sc", "Sc", "As", "As", "Co", "As", "Sc", "As", "Co", "As", "Co", "Co", "Co", "Sc", "Co", "Sc", "Sc", "Sc", "Sc", "Sc", "Co", "Co", "Co", "Co", "Co", "Co", "Co", "Sc", "Sc", "Sc", "Sc", "Sc", "Sc", "Co", "Co", "Co", "Co", "Co", "Co", "Sc", "Sc", "Sc", "Sc", "Sc", "Sc", "Co", "Co", "Co", "Co", "Co", "Co", "Sc", "Sc", "Sc", "Sc", "Sc", "Sc"], "cartesian_positions_angstrom": [[-0.874, 4.845, -15.489], [-6.411, 7.539, -15.476], [-3.687, 6.164, -15.355], [-3.933, 8.917, -15.385], [-1.464, 10.131, -15.309], [-3.384, 3.522, -15.309], [-4.251, 11.571, -15.243], [1.445, 8.946, -15.094], [-0.445, 2.102, -15.292], [-5.978, 4.844, -15.339], [-1.194, 7.468, -15.308], [1.685, 6.176, -15.264], [-2.699, 8.099, -13.587], [-5.164, 3.687, -13.444], [-2.07, 5.814, -13.277], [0.26, 3.899, -13.165], [-7.438, 5.456, -13.229], [-2.975, 10.436, -13.141], [-2.36, 3.218, -13.072], [-5.36, 9.093, -13.11], [0.249, 6.726, -13.099], [2.899, 7.356, -12.754], [1.316, 9.044, -12.23], [-4.27, 5.867, -12.158], [-1.464, 9.195, -11.292], [-3.605, 11.776, -11.436], [-1.744, 5.174, -10.743], [-6.448, 7.264, -10.684], [2.188, 6.122, -10.409], [-2.093, 2.335, -10.106], [-4.111, 5.848, -9.283], [-6.293, 4.121, -9.394], [-2.438, 7.968, -8.763], [-0.211, 10.369, -8.737], [-4.046, 10.402, -8.654], [-0.07, 6.274, -8.81], [0.153, 2.062, -8.704], [-4.066, 4.119, -7.357], [-4.5, 8.286, -7.253], [0.0, -0.066, -7.229], [-0.054, 4.195, -7.396], [0.039, 8.386, -7.237], [-6.176, 4.172, -5.943], [1.87, 4.17, -5.852], [2.095, 8.316, -5.927], [-2.071, 4.161, -5.95], [-2.078, 8.3, -5.922], [-2.077, 10.385, -4.323], [-6.231, 6.231, -4.323], [2.077, 6.231, -4.323], [-2.077, 2.077, -4.323], [-2.077, 6.231, -4.323], [-4.154, 2.077, -2.726], [-4.154, 6.231, -2.726], [-4.154, 10.385, -2.726], [0.0, 2.077, -2.726], [0.0, 6.231, -2.726], [-4.154, 4.154, -1.363], [-4.154, 8.308, -1.363], [0.0, 0.0, -1.363], [0.0, 4.154, -1.363], [0.0, 8.308, -1.363], [-6.231, 4.154, 0.0], [2.077, 4.154, 0.0], [2.077, 8.308, 0.0], [-2.077, 4.154, 0.0], [-2.077, 8.308, 0.0], [-2.077, 10.385, 1.597], [-6.231, 6.231, 1.597], [2.077, 6.231, 1.597], [-2.077, 2.077, 1.597], [-2.077, 6.231, 1.597], [-4.154, 2.077, 3.195], [-4.154, 6.231, 3.195], [-4.154, 10.385, 3.195], [0.0, 2.077, 3.195], [0.0, 6.231, 3.195], [-4.154, 4.154, 4.557], [-4.154, 8.308, 4.557], [0.0, 0.0, 4.557], [0.0, 4.154, 4.557], [0.0, 8.308, 4.557], [-6.23, 4.162, 5.92], [2.091, 4.108, 5.923], [2.087, 8.27, 5.894], [-2.083, 4.155, 5.944], [-2.1, 8.357, 5.928], [2.166, 6.183, 7.496], [-6.252, 6.202, 7.567], [-2.073, 2.022, 7.504], [-2.182, 10.436, 7.567], [-2.13, 6.279, 7.516], [0.055, 6.45, 8.982], [-0.026, 2.007, 9.135], [-0.054, 10.36, 9.132], [-4.172, 6.186, 9.204], [-4.205, 10.509, 9.317], [-0.659, 4.282, 10.081], [-3.081, 4.026, 10.138], [-4.029, 8.283, 10.456], [0.605, 8.45, 10.564], [3.336, 8.469, 10.717], [0.944, 5.943, 11.556], [-0.848, 10.349, 11.984], [0.095, 2.568, 12.085], [-4.447, 5.541, 12.212], [-6.807, 4.297, 12.297], [-5.808, 7.914, 12.266], [1.946, 9.346, 12.457], [-2.391, 7.839, 12.397], [-4.17, 10.214, 12.701], [-2.653, 3.384, 12.731], [-0.198, 7.972, 12.77], [1.729, 7.206, 13.822], [-6.42, 6.032, 14.293], [-1.951, 9.075, 14.395], [-1.028, 3.153, 14.459], [-1.505, 5.849, 14.274], [-3.744, 4.527, 14.493], [-0.449, 0.565, 14.565], [-4.144, 7.481, 14.616], [1.337, 4.569, 14.614], [0.699, 9.846, 14.651], [-6.146, 3.247, 14.7], [-4.496, 10.262, 14.88], [-7.628, 3.878, 16.771], [-5.566, 8.04, 16.674], [-2.035, 1.142, 16.748], [-0.106, 5.18, 16.636], [-4.841, 2.442, 16.717], [-2.782, 6.571, 16.618], [2.358, 6.74, 16.708], [0.355, 2.479, 16.726], [-0.46, 7.883, 16.573], [-2.442, 3.825, 16.678], [-3.099, 9.432, 16.788], [-5.196, 5.293, 16.69], [-4.534, 10.082, 18.852], [-6.585, 5.931, 18.851], [0.976, 7.307, 18.797], [-1.069, 3.153, 18.837], [-1.721, 8.664, 18.813], [-3.838, 4.543, 18.832], [1.343, 4.552, 18.809], [-0.701, 0.39, 18.878], [-1.43, 5.893, 18.816], [-3.488, 1.734, 18.813], [-4.179, 7.322, 18.854], [-6.216, 3.193, 18.869], [-5.606, 8.014, 20.954], [-7.605, 3.822, 21.059], [-0.045, 5.232, 20.954], [-2.099, 1.027, 21.035], [-2.791, 6.628, 20.939], [-4.852, 2.472, 21.069], [0.283, 2.448, 20.963], [2.39, 6.582, 20.927], [-2.495, 3.792, 20.978], [-0.368, 8.015, 20.945], [-5.241, 5.215, 21.022], [-3.075, 9.458, 21.003]]}}], "notes_on_the_results": {"notes": ["in cells 1, 2 and 3 the two interfaces together are rich in the semiconductor's anions, as the search could choose among a face's endings and add atoms; a real contact with fewer to draw on could have another barrier", "at electron barriers under 0.17 eV the Fermi level is inside r²SCAN's own conduction band, whose electrons may hold the barrier up", "in all of its cells the two crystals have mixed, so the interface isn't abrupt: the barrier there is that of the mixed layer found, and not of the contact's own crystal and face, and the interface energy includes the heat of that reaction, as far as this thin cell and short search let it go", "the search could add or remove atoms at the chemical potentials given, as if from a reservoir, and the interface energy includes what that gained; had the two crystals been their only source, with pure elements left over or the alloy's proportions shifted, the same cells would give 0.33 J/m², or less if those elements reacted in turn", "along (001) this ordered alloy is a stack of pure planes, and the search tried only three of each face's four endings, so which parent compound's layer meets the contact, and a surplus of up to a plane, may come from that limit or from only a slight preference", "the calculated gap is 0.2 to 0.4 eV narrower than the measured one"]}, "run_times": ["structure search with the learned potential PET-MAD, 7 runs (93 to 167 atoms): 435 to 822 s each on 16 vCPUs (AMD EPYC, Intel Xeon).", "r²SCAN relaxation in our DFT code, 3 runs (96 to 167 atoms): 269 to 522 s each on 16 vCPUs (AMD EPYC, Intel Xeon).", "r²SCAN single point in our DFT code (96 atoms): 541 s on 16 vCPUs (AMD EPYC).", "r²SCAN single point in our DFT code, 2 runs (161 to 167 atoms): 190 to 224 s each on 60 vCPUs (AMD EPYC)."]}